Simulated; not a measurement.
{"formula": "La2NiO4", "space_group": "I4/mmm", "property": "Bader charges", "method": {"name": "r²SCAN+U (U = 2.4 eV on Ni), with Bader's analysis of the density", "program": "our DFT code", "known_error": "In our tests on over 100 crystals, our DFT code's and VASP's mean charges of an element differed by 0.01 e in the median, and by about 0.3 e at most, in perchlorates, where our DFT code's match a calculation with all the electrons."}, "notes": ["A Bader charge is not an oxidation state: in a salt it's usually smaller, and in an alloy it also counts how the atoms share the space.", "Our own script averages the atoms' charges, and gives any maximum of the density on a bond between two like atoms of a non-metal or metalloid to those atoms.", "The remaining notes are on the crystal's structure and ground state.", "A measured crystal that otherwise matches it is reported with a distortion to a lower symmetry, which the calculated one lacks.", "A real form can lie above another if it is made at high pressure or temperature. DFT can also misrank two forms, as r²SCAN puts rutile above anatase, and hcp Co above bcc.", "In our tests on oxides of divalent Mn or Ni, the gap in r²SCAN with a U was mostly too narrow, by up to 1.8 eV.", "r²SCAN+U can choose the wrong magnetic order, or give one to a crystal that really has none."], "caution": "The crystal's structure or ground state is in some doubt; see the notes after the results.", "values": {"mean_charges_e": {"La": 2.1, "Ni": 1.26, "O": -1.37}, "mean_basin_volumes_Å3": {"La": 18.1, "Ni": 7.9, "O": 12.6}}, "structure": {"cell": {"a": 3.887, "c": 12.509}, "sites": [["La", "4e", 0, 0, 0.3637], ["Ni", "2a", 0, 0, 0], ["O", "4c", 0, 0.5, 0], ["O", "4e", 0, 0, 0.1776]], "relaxed_in": "r²SCAN+U (U = 2.4 eV on Ni)", "starting_structure": "a calculated one from the Materials Project"}, "ground_state": {"method": "r²SCAN+U", "program": "our DFT code", "energy_above_hull_meV_per_atom": 16, "magnetic_order": "antiferromagnetic"}, "notes_on_the_results": {"notes": ["The remaining notes are on the crystal's structure and ground state.", "Another structure of this formula, a measured one (COD 1006044) in space group Cmce, lies 6 meV per atom below the crystal."]}, "run_times": {"this_property": ["Our DFT code, r²SCAN+U single point with Bader charges (14 atoms, 200 k-points, spin-polarised): 10 s on 16 vCPUs (AMD EPYC)."]}}